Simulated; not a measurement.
{"subject": "Segregation of Th to the coincidence interface of Ir(111) with Ta-terminated WC-type TaN(0001)", "series": ["Guests at the coincidence interface of Ir(111) with Ta-terminated WC-type TaN(0001), in which the guest changes", "Th at the interfaces of Ir (fcc), in which the other material or the faces that meet changes"], "method": "Plane-wave PAW r²SCAN, at a cutoff of 570 eV, with no spin–orbit coupling, zero-point energy or entropy. The periodic cell has 187 sites and one guest for every 1.02 nm² of the interface, 10.9 Å from its images. Its size is fixed, and its second interface, whose atoms are held, is 13.4 Å away across the Ir. The learned potential PET-MAD proposed forms at the interface from 27 starts. r²SCAN relaxed 7 of those forms, mostly the likeliest to be lowest. The perfect crystal, in a cell of 108 sites, was searched likewise. The starts had the guest both on sites and in holes, and an atom that it replaces goes to the perfect crystal. A guest beside a vacancy wasn't tried, and a large one may lie lower there. Nor was it tried on the sites of the TaN or inside that, where it may lie lower. Relaxations ran to 0.015 eV/Å, looser than the program's default, on 4 k-points with a Gaussian smearing of 0.25 eV. Each energy is a single point on 25 k-points, at a smearing of 0.15 eV, with a search for lower electronic states, extrapolated to no smearing. In those the program solves a few k-points and interpolates to the rest, which isn't its default, and the search's trials take a coarser mesh. The other cells' meshes are about as dense. The other methods are such single points on r²SCAN's lowest structures, scaled to their own volume of Ir: PBEsol (480 eV, lengths × 0.9959) and RPBE (480 eV, lengths × 1.011). Neighbours are an element's atoms up to 1.25 times as far as its nearest. A segregation energy is a form's energy less that of the guest's lowest form in the perfect crystal, so a negative one means that the interface binds it. Whether the guest would dissolve or precipitate isn't tested.", "known_errors": "In our tests on 6 cases at interfaces, twice the area moved the lowest segregation energy by 0.04 eV on average (8% of the mean size, and at most 0.11 eV), and the change in the work of separation by 0.07 eV on average (8% of the mean size, and at most 0.18 eV). Harder searches on other potentials found a form over 0.05 eV lower, in the bulk or at the interface, in none of 20 random cases, and on the faces in 4 of 20. None of those tests had a compound wire or SiO2. ", "lab_check": "Too few measurements could be compared to pass or fail our segregation energies at interfaces. Against the only one, a loosely measured enthalpy at Al's interface with Al₂O₃, r²SCAN bound the guest too weakly, by 57% of the measured size.", "clean_interface": {"method": "r²SCAN", "surface_cells_of_wire_and_partner": [16, 13], "angle_between_their_shortest_lattice_vectors_deg": 13.9, "wire_strain_percent": 0, "partner_principal_strains_percent": [2.7, 2.7], "wire_thickness_A": 13.4, "partner_thickness_A": 10.9, "wire_atoms_in_a_full_layer": 16, "wire_atoms_added_at_the_interface": 0, "wires_outer_layers": [{"atoms": 16, "spacing_from_the_partners_first_layer_A": 2.27}], "pairs_across_the_interface": {"Ir-N": {"shortest_A": 3.61}, "Ir-Ta": {"shortest_A": 2.5, "within_3.73_A": {"pairs_per_nm2": 52.7, "mean_A": 3.01}}}, "work_of_separation_J_m2": 6.1, "work_of_parting_one_layer_within_the_wire_J_m2": 3.76, "found_by": "learned potentials' searches over translations and the number of the wire's atoms, with the lowest forms relaxed in r²SCAN. The orientation and termination were chosen, and the interface was kept sharp."}, "in_the_perfect_crystal": [{"form": "in place of Ir", "r²SCAN": {"site_without_the_guest": {"neighbours": "12 Ir at a mean 2.72 Å", "Voronoi_volume_A3": 14.2}, "guest_to_neighbours_A": {"Ir": [2.81, 2.81, 2.81, 2.81, 2.81, 2.81, 2.81, 2.81, 2.81, 2.81, 2.81, 2.81]}, "guest_Voronoi_volume_A3": 15.7, "largest_move_of_the_host_A": 0.09, "guest_Bader_charge_e": 1.69, "guest_Hirshfeld_moment_muB": 0.0}, "PBEsol": {"guest_Hirshfeld_moment_muB": 0.0}, "RPBE": {"guest_Hirshfeld_moment_muB": 0.0}}], "at_the_interface": [{"form": "in place of Ir, 3.4 Å from the plane", "such_places_per_nm2": 2.93, "r²SCAN": {"site_without_the_guest": {"neighbours": "12 Ir at a mean 2.74 Å", "Voronoi_volume_A3": 14.6}, "guest_to_neighbours_A": {"Ir": [2.8, 2.81, 2.82, 2.82, 2.83, 2.83, 2.84, 2.86, 2.89, 2.93, 2.93, 2.94]}, "guest_Voronoi_volume_A3": 16.5, "largest_move_of_the_host_A": 0.25, "guest_Bader_charge_e": 1.7, "guest_Hirshfeld_moment_muB": 0.0, "segregation_energy_eV": -0.65}, "PBEsol": {"guest_Hirshfeld_moment_muB": 0.0}, "RPBE": {"guest_Hirshfeld_moment_muB": 0.0}}, {"form": "in place of Ir, 3.4 Å from the plane", "such_places_per_nm2": 2.93, "r²SCAN": {"site_without_the_guest": {"neighbours": "12 Ir at a mean 2.73 Å", "Voronoi_volume_A3": 14.4}, "guest_to_neighbours_A": {"Ir": [2.76, 2.77, 2.8, 2.82, 2.82, 2.83, 2.84, 2.87, 2.87, 2.91, 2.93, 2.94]}, "guest_Voronoi_volume_A3": 16.3, "largest_move_of_the_host_A": 0.22, "guest_Bader_charge_e": 1.69, "guest_Hirshfeld_moment_muB": 0.0, "segregation_energy_eV": -0.58}}, {"form": "in place of Ir, 3.4 Å from the plane", "such_places_per_nm2": 0.98, "r²SCAN": {"site_without_the_guest": {"neighbours": "12 Ir at a mean 2.73 Å", "Voronoi_volume_A3": 14.3}, "guest_to_neighbours_A": {"Ir": [2.79, 2.79, 2.79, 2.81, 2.81, 2.81, 2.84, 2.84, 2.84, 2.92, 2.92, 2.92]}, "guest_Voronoi_volume_A3": 16.2, "largest_move_of_the_host_A": 0.22, "guest_Bader_charge_e": 1.68, "guest_Hirshfeld_moment_muB": 0.0, "segregation_energy_eV": -0.55}}, {"form": "in place of Ir, 3.4 Å from the plane", "such_places_per_nm2": 2.93, "r²SCAN": {"site_without_the_guest": {"neighbours": "12 Ir at a mean 2.73 Å", "Voronoi_volume_A3": 14.4}, "guest_to_neighbours_A": {"Ir": [2.79, 2.8, 2.81, 2.81, 2.81, 2.81, 2.82, 2.83, 2.9, 2.91, 2.92, 2.94]}, "guest_Voronoi_volume_A3": 16.3, "largest_move_of_the_host_A": 0.28, "guest_Bader_charge_e": 1.69, "guest_Hirshfeld_moment_muB": 0.0, "segregation_energy_eV": -0.51}}, {"form": "in place of Ir, 3.4 Å from the plane", "such_places_per_nm2": 2.93, "r²SCAN": {"site_without_the_guest": {"neighbours": "12 Ir at a mean 2.72 Å", "Voronoi_volume_A3": 14.3}, "guest_to_neighbours_A": {"Ir": [2.77, 2.79, 2.8, 2.8, 2.81, 2.81, 2.84, 2.85, 2.9, 2.9, 2.94, 2.95]}, "guest_Voronoi_volume_A3": 16.3, "largest_move_of_the_host_A": 0.32, "guest_Bader_charge_e": 1.68, "guest_Hirshfeld_moment_muB": 0.0, "segregation_energy_eV": -0.43}}, {"form": "in place of Ir, 3.5 Å from the plane (the tightest site)", "such_places_per_nm2": 2.93, "r²SCAN": {"site_without_the_guest": {"neighbours": "12 Ir at a mean 2.71 Å", "Voronoi_volume_A3": 14.1}, "guest_to_neighbours_A": {"Ir": [2.71, 2.77, 2.79, 2.81, 2.82, 2.83, 2.83, 2.84, 2.85, 2.89, 2.9, 2.91]}, "guest_Voronoi_volume_A3": 16.0, "largest_move_of_the_host_A": 0.37, "guest_Bader_charge_e": 1.67, "guest_Hirshfeld_moment_muB": 0.0, "segregation_energy_eV": -0.07}}, {"form": "in place of Ir, 1.2 Å from the plane (the roomiest site)", "such_places_per_nm2": 2.93, "r²SCAN": {"site_without_the_guest": {"neighbours": "2 Ta at a mean 2.80 Å and 9 Ir at a mean 2.74 Å", "Voronoi_volume_A3": 15.0}, "guest_to_neighbours_A": {"Ta": [2.69, 3.23, 3.33], "Ir": [2.74, 2.75, 2.81, 2.81, 2.82, 2.83, 2.85, 2.85, 2.88]}, "guest_Voronoi_volume_A3": 16.6, "largest_move_of_the_host_A": 0.2, "guest_Bader_charge_e": 1.39, "guest_Hirshfeld_moment_muB": 0.0, "segregation_energy_eV": 1.07}}], "lowest_form": {"segregation_energy_eV": {"r²SCAN": -0.65, "PBEsol": -0.68, "RPBE": -0.63}, "agreement": "The methods agree on the sign. In r²SCAN, PBEsol and RPBE the interface binds the guest. They span 0.05 eV, or 7% of the largest."}, "cohesion": {"method": "The cell is parted between its two materials by 13 Å of vacuum, with a dipole correction, and relaxed. The change in the work of separation is the guest's energy on the faces less that in its lowest form at the interface (Rice and Wang's measure), so a positive one strengthens it and a negative one embrittles it. This is ideal brittle parting, with no plasticity, and it matters only as far as the guest gathers there. r²SCAN relaxed 4 of the potential's forms on the faces. The two materials stay joined at the cell's second interface.", "lab_check": "This sort missed its lab check, of the sign of a guest's effect on adhesion. With the guest in the lowest form that counted on either face, r²SCAN (in some cases r²SCAN+rVV10) had the right sign in 12 of 13 cases where it lowers a measured adhesion, and in 6 of 11 where it raises one (3 of 11 before we found values on oxides' faces unsound, and stopped counting them). With the guest kept on the wire's face those were 9 of 13 and 9 of 11. Most of the measurements are loose, and a bare face can be far more reactive than a real one.", "doubts": ["Some of these results are doubtful; see the notes after them."], "with_the_guest_on_the_face_of_the_wire": {"form": "in place of Ir, 0.9 Å beyond the outermost plane of the face of Ir", "r²SCAN": {"site_without_the_guest": {"neighbours": "9 Ir at a mean 2.71 Å"}, "guest_off_that_site_A": 0.95, "guest_to_neighbours_A": {"Ir": [2.94, 2.94, 2.94, 2.94, 2.94, 2.94, 3.42, 3.42, 3.42]}, "largest_move_of_the_host_A": 0.08, "guest_Bader_charge_e": 1.88, "guest_Hirshfeld_moment_muB": 0.0, "change_in_work_function_eV": -0.95, "segregation_energy_eV": -4.45}, "PBEsol": {"guest_Hirshfeld_moment_muB": 0.0}, "RPBE": {"guest_Hirshfeld_moment_muB": 0.0}, "change_in_work_of_separation_eV_per_guest": {"r²SCAN": -3.79, "PBEsol": -3.58, "RPBE": -3.21}}, "with_the_guest_on_the_face_of_the_other_material": {"form": "added, 2.4 Å beyond the outermost plane of the face of TaN", "r²SCAN": {"guest_to_neighbours_A": {"Ta": [2.98, 2.98, 2.98]}, "largest_move_of_the_host_A": 0.05, "guest_Bader_charge_e": 0.54, "guest_Hirshfeld_moment_muB": 1.04, "change_in_work_function_eV": -1.33}, "PBEsol": {"guest_Hirshfeld_moment_muB": 0.69}, "RPBE": {"guest_Hirshfeld_moment_muB": 0.86}}, "notes_on_the_results": {"doubts": ["In r²SCAN, on the faces, the cell without the guest is magnetic, which may be an artefact.", "The clean Ir parts more easily within itself, so this isn't where the joint would break, and its own atoms may also gain by staying on the other face."]}}, "structure": {"about": "The lowest form at the interface, relaxed in r²SCAN, in Å, from the guest outwards. The interface is normal to z.", "cell": [[10.875, 0.0, 0.0], [-5.437, 9.418, 0.0], [-5.437, 3.139, 24.319]], "atoms": "Th 0.00 0.00 0.00; Ir -2.78 0.00 -0.27; Ir 1.38 2.43 -0.29; Ir -1.37 -2.46 -0.22; Ir 2.82 -0.02 -0.20; Ir 1.42 -2.43 -0.19; Ir -1.40 2.45 -0.22; Ir -0.13 1.64 2.31; Ir 1.42 -0.86 2.33; Ir -1.37 -1.06 2.32; Ir -1.35 0.79 -2.47; Ir 0.01 -1.60 -2.46; Ir 1.38 0.78 -2.47; Ir 2.55 1.57 2.11; Ir -2.72 1.57 2.05; Ir 0.11 -3.24 2.13; Ir -2.68 -1.57 -2.45; Ir 2.71 -1.57 -2.42; Ir 0.00 3.12 -2.46; Ir 1.26 3.92 1.89; Ir -3.97 -0.85 2.04; Ta 1.06 0.86 4.41; Ir -2.70 -3.28 1.92; Ir 4.11 -0.71 2.12; Ir 2.84 -3.05 2.13; Ir -4.03 -2.36 -0.28; Ir -4.08 2.34 -0.23; Ir 4.09 2.31 -0.24; Ir -1.39 4.02 2.06; Ir 4.11 -2.34 -0.23; Ta -1.97 0.29 4.37; Ir -4.07 0.78 -2.46; Ta 0.09 -1.94 4.41; Ir 1.35 -3.93 -2.45; Ir 4.08 0.76 -2.45; Ir -2.72 3.14 -2.45; Ir 2.73 3.11 -2.48; Ir -1.34 -3.94 -2.47; Ir 0.03 1.55 -4.67; Ir -1.35 -0.79 -4.66; Ir 1.37 -0.80 -4.68; Ir 2.73 4.66 -0.28; Ir 2.70 -4.71 -0.22; Ta -1.10 3.05 4.38; Ir 5.48 -0.01 -0.21; Ta 3.01 -1.36 4.39; Ir -2.72 1.56 -4.67; Ir 0.01 -3.14 -4.70; Ir 2.75 1.57 -4.70; Ta -2.84 -2.58 4.34; Ir -5.40 1.52 2.08; Ir -4.11 3.86 2.08; Ta 1.93 3.75 4.31; N -0.69 1.37 5.84; N 1.37 -0.80 5.86; Ir 4.07 -3.92 -2.46; Ir 5.45 -1.58 -2.46; N -1.57 -1.48 5.83; Ir -1.34 3.90 -4.66; Ir 4.06 -0.81 -4.66; Ir -2.71 -3.13 -4.67; Ir -4.09 -0.80 -4.65; Ir 2.72 -3.15 -4.66; Ir 1.38 3.91 -4.68; Ta -4.07 2.34 4.32; N 2.24 2.10 5.82; Ir 5.50 -3.10 1.89; Ta -4.99 -0.58 4.33; Ir -5.44 3.12 -2.44; N -3.67 0.66 5.79; Ir 0.00 -0.03 -6.89; N 0.53 -3.67 5.83; Ir 5.41 -4.68 -0.29; Ir -5.44 4.66 -0.21; N 0.13 4.26 5.79; N 4.27 -0.08 5.82; Ir -4.07 3.93 -4.64; Ir -5.44 1.56 -4.64; Ir -1.31 2.30 -6.85; N -2.81 3.54 5.79; Ta 0.96 0.90 7.23; Ir -2.77 -0.03 -6.85; N 3.44 -3.00 5.83; Ir -1.38 -2.35 -6.89; Ir 2.72 0.01 -6.90; Ir 1.40 2.36 -6.89; Ir 1.39 -2.37 -6.90; Ta -1.99 0.18 7.22; Ta 0.11 -2.00 7.23; Ta 5.03 -3.54 4.32; Ta -3.30 5.22 4.33; N -4.52 -2.24 5.78; Ir 5.43 -3.16 -4.67; Ta -1.13 3.06 7.22; Ta 3.04 -1.29 7.23; Ir -6.87 3.81 2.03; Ta -2.82 -2.72 7.20; Ir 6.81 -3.93 -2.48; Ir -4.06 2.34 -6.79; Ir 0.03 -4.66 -6.86; Ta -6.95 1.57 4.32; Ta 1.80 3.80 7.20; Ir 4.10 2.40 -6.86; Ir 4.09 -2.40 -6.88; Ta -4.07 2.35 7.20; N -5.74 2.84 5.77; Ir 5.39 -0.03 -6.85; Ta -4.92 -0.56 7.21; N -0.72 1.38 8.64; N 1.37 -0.80 8.64; Ir 2.77 -4.76 -6.86; Ta -6.16 4.62 4.32; N -1.58 -1.51 8.64; Ir -6.78 3.94 -4.66; N 2.22 2.12 8.64; Ir -1.41 0.68 -9.11; Ir 1.36 0.73 -9.17; Ir 0.05 -1.57 -9.17; N -3.66 0.66 8.64; Ta -3.23 5.24 7.21; Ta 5.13 -3.46 7.20; N 0.12 4.27 8.64; Ir 0.09 3.03 -9.17; Ir 2.70 -1.55 -9.17; Ir -2.87 -1.51 -9.19; N -2.81 3.55 8.64; N 3.46 -2.98 8.64; Ir -2.69 3.02 -8.98; Ir -4.17 0.82 -8.98; Ir 6.77 -2.38 -6.88; Ir 5.47 -4.74 -6.89; N -4.50 -2.25 8.64; Ir 4.03 0.88 -9.11; Ir -1.31 -3.81 -9.17; Ir 1.48 -3.93 -9.11; Ta 0.96 0.90 10.06; Ir 2.86 3.24 -9.19; Ta -6.99 1.63 7.20; Ta 0.11 -2.00 10.06; Ta -1.99 0.17 10.07; Ta -6.16 4.53 7.20; Ta 3.04 -1.28 10.06; Ta -1.13 3.06 10.07; Ir 5.32 -1.60 -9.17; N -5.74 2.84 8.63; Ta -2.82 -2.72 10.07; N -6.58 -0.07 8.64; Ir 4.11 -4.11 -9.19; Ir -5.34 3.20 -8.98; N -7.82 5.04 5.78; Ta -4.07 2.35 10.07; Ta -4.92 -0.56 10.07; N -4.91 5.72 8.64; Ta -0.70 1.49 -11.38; Ta 1.37 -0.79 -11.40; N 1.37 -0.79 11.43; N -0.70 1.36 11.45; Ta -1.51 -1.57 -11.39; N -1.56 -1.48 11.45; Ir 8.17 -4.68 -6.89; Ta -0.31 5.96 10.07; Ta 2.13 2.09 -11.39; Ta -3.23 5.23 10.07; N 2.24 2.09 11.45; Ta -3.51 0.61 -11.38; Ta 0.43 -3.73 -11.38; N -3.67 0.65 11.48; Ir 6.81 -3.93 -9.25; Ta 4.38 -0.14 -11.38; N 0.14 4.25 11.49; Ta 3.48 -2.90 -11.39; N 3.43 -2.99 11.45; N -2.81 3.54 11.48; Ta -6.99 1.63 10.06; N -4.53 -2.25 11.49; Ta -6.16 4.53 10.07; N -7.83 5.01 8.64; Ta 5.02 2.73 -11.38; Ta 2.59 -5.72 -11.38; N -5.74 2.84 11.48; N -6.61 -0.08 11.45; Ta 6.47 -2.27 -11.41; Ta 5.53 -5.06 -11.41; N -4.90 5.76 11.45; Ta -9.08 3.80 10.07; N -7.82 5.04 11.49; Ta 8.42 -4.47 -11.41"}, "run_times": ["relaxations with the learned potential PET-MAD, which propose the guest's sites, 3 runs (108 to 187 atoms): 124 to 294 s each on 16 vCPUs (AMD EPYC, Intel Xeon).", "r²SCAN relaxation, 4 runs (108 to 109 atoms): 135 to 520 s each on 8 vCPUs (AMD EPYC).", "r²SCAN single point, with a search for lower electronic states, in the DFT code, 2 runs (108 atoms): 302 to 308 s each on 16 vCPUs (AMD EPYC).", "PBEsol stresses of the perfect crystal, for its lattice, in the DFT code (1 atoms): 5 s on 16 vCPUs (AMD EPYC).", "PBEsol single point, with a search for lower electronic states, in the DFT code (108 atoms): 203 s on 16 vCPUs (Intel Xeon).", "PBEsol single point, with a search for lower electronic states, in the DFT code, 6 runs (108 to 187 atoms): 21 to 56 s each on one H200.", "RPBE stresses of the perfect crystal, for its lattice, in the DFT code (1 atoms): 5 s on 16 vCPUs (AMD EPYC).", "RPBE single point, with a search for lower electronic states, in the DFT code (108 atoms): 198 s on 16 vCPUs (AMD EPYC).", "RPBE single point, with a search for lower electronic states, in the DFT code, 6 runs (108 to 187 atoms): 22 to 77 s each on one H200.", "r²SCAN relaxation, 9 runs (187 atoms): 408 to 1,089 s each on 16 vCPUs (AMD EPYC, Intel Xeon).", "r²SCAN single point, with a search for lower electronic states, in the DFT code (187 atoms): 1,683 s on 32 vCPUs (AMD EPYC).", "r²SCAN single point, with a search for lower electronic states, in the DFT code, 10 runs (187 atoms): 97 to 296 s each on one H200.", "r²SCAN relaxation, 4 runs (187 atoms): 54 to 87 s each on one H200.", "r²SCAN relaxation (188 atoms): 8,797 s on 32 vCPUs (Intel Xeon).", "r²SCAN relaxation, in which at least one calculation stopped for want of memory: 4,424 s on 32 vCPUs (Intel Xeon).", "r²SCAN relaxation (188 atoms): 154 s on one H100.", "r²SCAN single point, with a search for lower electronic states, in the DFT code (188 atoms): 225 s on one H100.", "PBEsol single point, with a search for lower electronic states, in the DFT code (188 atoms): 69 s on one H100.", "RPBE single point, with a search for lower electronic states, in the DFT code (188 atoms): 85 s on one H100."]}